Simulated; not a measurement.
{"step": "N2H4* → 2 NH2*", "covered_by": "NH*, 8 in the cell, or 7.9 a nm²", "face": "Rh(111)", "about": "Part of a network of reactions for the thermal atomic layer deposition of Rh on itself. The slab was cut from the crystal at rev-vdW-DF2's lattice (a = 3.811 Å), and is 6.6 Å thick, with its lowest 50% of atoms held. In rev-vdW-DF2's tests of this slab with Cl, CO and an adatom, a finer k-mesh than the energies' moved an energy of adsorption by up to 0.01 eV (0.6%), a wider cell (where the site was the same) by 0.04 eV (2.1%), and more held layers by 0.06 eV (3.0%), where the percentages are of those energies' mean size. The clean slab has no moment in rev-vdW-DF2, but r²SCAN+rVV10 has a magnetic state that is 3 meV an atom lower, which isn't used.", "method": "Plane-wave PAW DFT in our DFT code. rev-vdW-DF2 made the structures and vibrations, from starts that learned potentials proposed, and r²SCAN+rVV10, optB88-vdW and RPBE are single points on those structures. optB88-vdW is close kin to rev-vdW-DF2, so their agreement shows little. RPBE has no dispersion, so it binds large fragments too weakly, to the slab and to each other. A star marks what is adsorbed. Energies are electronic, with no zero-point energy unless they say so. PET-MAD ran with D3 dispersion. The slab is Rh64, with its lowest 32 atoms held, in a cell of 1.01 nm² by 22.5 Å, with a dipole correction. Its k-mesh is 2×2 shifted for structures and 3×3 shifted for energies, which are extrapolated from a Gaussian smearing of 0.2 eV. Each energy had a search for lower electronic states. rev-vdW-DF2's also tested for a magnet, and the other methods have spin only where it found one. In a bond or a structure the slab's atoms are marked (s) and the layer's (l), and z is from the slab's highest atom under the layer alone. Atoms count as bonded within 1.22 times the sum of their covalent radii plus 0.1 Å, and hollows of different stacking aren't told apart. Wavenumbers are with the slab held still, so by the reduced mass the stretch of a bond to one of its atoms is too low, by up to about half where that atom is much the lighter. The layer is held still too, so the stretch of a heavy atom's bond to one of its light atoms can be several times too low. The layer's copies are spectators, and whatever the equation names is added to them. Every structure has that same count, which stay whole on the slab but are arranged anew, and its energy is taken against the layer alone, as its own search arranged it, which needn't be the lowest way. What is added can squeeze the spectators into the rest of a small cell, which can cost more than on a wide face at this coverage. Only a metal atom that is added, bare or in a complex, may bond to spectators, and not if one of its ligands is their like. Any other bond to one counts as another species, and so as another step. Whether such a layer would form, or last at a process's temperature, isn't tested here. Each reactant and product is at its lowest found, in a cell of its own with the whole layer.", "the_layer_alone_in_rev-vdW-DF2": {"copies_by_their_bonds": {"N to 3 Rh": 8}}, "search": "The learned potential PET-MAD began 18 scans and 40 guesses with the bonds half made, tried tops in 64 further arrangements of the spectators, and refined the lowest. DFT tried 2 of its lowest paths, and a lower one may exist. Moves between sites, of the spectators too, are taken to be faster than the step.", "known_errors": ["Against 15 barriers of small molecules on Ru, Rh, Ir and NiAl, derived from measurements (three are those of functionals that match molecular beams, one of them RPBE), the mean absolute error was 0.41 eV (46% of the mean size) in rev-vdW-DF2, 0.50 (55%) in r²SCAN+rVV10, 0.35 (39%) in optB88-vdW and 0.16 (18%) in RPBE. On average rev-vdW-DF2 put the 7 from the gas 0.56 eV (77%) too low, the 5 splittings on the surface 0.29 eV (31%) too low and the 3 recombinations 0.28 eV (22%) too high. In rev-vdW-DF2, 29 differences between them of over 0.2 eV (0.87 on average) were 58% off, and 86% had the right sign. So rev-vdW-DF2 missed our pass mark (0.2 eV and 25%, with differences under 50% off and 85% right in sign). RPBE met it. Trends between faces are barely tested. No measured case had a halogen, a precursor or a large ligand, or was on Mo or a silicide.", "That check is of clean faces. Among spectators only two values were checked, water's binding among O on Ru and CO's barrier to burning among O on Rh (with 0.44 of a layer, against the measured 0.5), and the mean absolute error was 0.18 eV (20% of the mean size) in rev-vdW-DF2, 0.33 (37%) in r²SCAN+rVV10, 0.18 (21%) in optB88-vdW and 0.27 (30%) in RPBE. These are too few for a pass.", "A lower arrangement may exist. A fragment that is no step's reactant has seldom had such a start.", "Of 161 random states and tops on covered faces, a search twice as long from another seed found one lower by over 0.1 eV for 29 (18%), by 1.12 eV at most, and only a higher one for 25. It found one for 1 of the 2 that had none.", "In 14 random cases with no spin in the narrower cells, VASP's r²SCAN+rVV10 gave the saddles' heights over their two ends within 0.008 eV of this program's on average (1.0% of their mean size), and 0.04 eV at worst."], "outcome": "The top is a saddle that was converged on DFT's forces, with a negative curvature along its mode. DFT relaxations from its two sides gave the structures before and after it. Those could stop at 0.05 eV/Å, so either may be a shelf and no true minimum.", "top_above_the_reactants_eV": {"covered": {"rev-vdW-DF2": 0.78, "r²SCAN+rVV10": 0.84, "optB88-vdW": 0.81, "RPBE": 1.1, "range": "0.32 eV, 36% of their mean size (0.06 eV without RPBE)"}, "clean": {"rev-vdW-DF2": 0.39, "r²SCAN+rVV10": 0.49, "optB88-vdW": 0.33, "RPBE": 0.33}}, "top_above_the_free_molecule_eV": {"covered": {"rev-vdW-DF2": 0.25, "r²SCAN+rVV10": 0.08, "optB88-vdW": 0.27, "RPBE": 1.58, "range": "1.50 eV, 275% of their mean size (0.19 eV without RPBE)", "signs": "agree"}, "clean": {"rev-vdW-DF2": -1.17, "r²SCAN+rVV10": -1.28, "optB88-vdW": -1.19, "RPBE": -0.27}}, "top_above_the_products_eV": {"covered": {"rev-vdW-DF2": 1.08, "r²SCAN+rVV10": 1.3, "optB88-vdW": 1.04, "RPBE": 0.96, "range": "0.34 eV, 31% of their mean size (0.26 eV without RPBE)"}, "clean": {"rev-vdW-DF2": 1.69, "r²SCAN+rVV10": 1.92, "optB88-vdW": 1.66, "RPBE": 1.59}}, "reaction_energy_eV": {"covered": {"rev-vdW-DF2": -0.29, "r²SCAN+rVV10": -0.46, "optB88-vdW": -0.23, "RPBE": 0.14, "range": "0.60 eV, 214% of their mean size (0.23 eV without RPBE)", "signs": "differ, but only by RPBE's"}, "clean": {"rev-vdW-DF2": -1.3, "r²SCAN+rVV10": -1.44, "optB88-vdW": -1.33, "RPBE": -1.26}}, "rise_of_the_top_from_the_clean_face_eV": {"rev-vdW-DF2": 1.42, "r²SCAN+rVV10": 1.36, "optB88-vdW": 1.46, "RPBE": 1.84, "range": "0.48 eV, 32% of their mean size (0.10 eV without RPBE)", "signs": "agree"}, "rates": {"about": "By transition-state theory, at kT/h over the highest in free energy of the top and the two sides, with no tunnelling, diffusion or count of equivalent paths. Where two fragments meet, a constant is per site, and is to be multiplied by both coverages. The adsorbate's atoms vibrate harmonically on a rigid slab, with imaginary modes and those under 50 cm⁻¹ raised to that, which understates the entropy of what is loosely bound. They leave out the layer's own vibrations and the entropy of its arrangements.", "°C": [200, 300, 400], "forward": {"rev-vdW-DF2_zero_point_change_to_the_top_eV": -0.1, "rev-vdW-DF2_prefactor_over_the_top_at_300_°C_per_s": "2.0e+12", "log10_rate_constant_per_s": {"rev-vdW-DF2": [5.0, 6.3, 7.2], "r²SCAN+rVV10": [4.4, 5.8, 6.8], "optB88-vdW": [4.7, 6.1, 7.0], "RPBE": [1.6, 3.5, 4.8], "range": [3.4, 2.8, 2.4], "range_without_RPBE": [0.6, 0.5, 0.4]}}, "backward": {"rev-vdW-DF2_zero_point_change_to_the_top_eV": -0.03, "rev-vdW-DF2_prefactor_over_the_top_at_300_°C_per_s": "1.2e+13", "log10_rate_constant_per_s": {"rev-vdW-DF2": [1.9, 3.9, 5.3], "r²SCAN+rVV10": [-0.5, 1.9, 3.6], "optB88-vdW": [2.3, 4.2, 5.6], "RPBE": [3.1, 4.8, 6.1], "range": [3.6, 2.9, 2.5], "range_without_RPBE": [2.8, 2.3, 2.0]}}, "from_the_gas": {"about": "Of an ideal gas that is trapped at every collision, and then either leaves or takes this step, on 15 sites a nm². It assumes a free way to where the path begins, which may be a ready hole in the layer, so the real chance may be orders of magnitude lower.", "collisions_per_site_and_s_at_10_Pa": [14000.0, 13000.0, 12000.0], "log10_chance_per_collision_if_the_way_in_is_free": {"rev-vdW-DF2": [-6.8, -6.3, -5.9], "r²SCAN+rVV10": [-5.0, -4.8, -4.7], "optB88-vdW": [-7.0, -6.5, -6.0], "RPBE": [-20.9, -18.0, -15.8], "range": [15.9, 13.2, 11.1], "range_without_RPBE": [2.0, 1.7, 1.3]}}}, "in_rev-vdW-DF2": {"apart": {"N2H4*": "N to 1 Rh", "NH2*": "N to 2 Rh"}, "along_the_path": {"before": {"eV_against_the_top_on_the_structures_mesh": -0.26, "parting_N1–N4_Å": 1.48, "bonded": "N to 1 Rh (×2)"}, "top": {"eV_against_the_top_on_the_structures_mesh": 0.0, "parting_N1–N4_Å": 1.86, "bonded": "N to 1 Rh (×2)"}, "after": {"eV_against_the_top_on_the_structures_mesh": -0.77, "parting_N1–N4_Å": 2.85, "bonded": "N to 1 Rh (×2)"}}, "at_the_top": {"bonds_to_the_slab_Å": {"N1–Rh(s)": [2.01], "N4–Rh(s)": [2.01]}, "own_bonds_Å": {"N1–H2": 1.03, "N1–H3": 1.03, "N4–H5": 1.03, "N4–H6": 1.03}, "bader_charge_e": -0.08, "bader_charges_e": {"N1": -0.74, "H2": 0.35, "H3": 0.35, "N4": -0.74, "H5": 0.35, "H6": 0.35}, "work_function_eV": {"the_layer_alone": 2.96, "with_it": 2.49}, "wavenumbers_cm-1": "359i 157 194 225 415 435 538 566 780 818 847 867 1393 1417 3264 3274 3395 3403", "to_the_nearest_spectators_Å": ["H2–N(l) 2.53", "H3–N(l) 2.58", "H6–N(l) 2.73"], "structure_Å": "N1 0.00 0.00 1.84; H2 -0.60 -0.64 2.37; H3 0.84 0.25 2.38; N4 -0.96 1.60 1.86; H5 -1.83 1.35 2.35; H6 -0.38 2.23 2.42; Rh(s) 0.20 -0.29 -0.14; Rh(s) -1.10 1.95 -0.12; N(l) -2.49 -1.79 1.15; N(l) 2.90 1.14 1.12; N(l) 1.61 3.56 1.10"}}, "notes": ["In RPBE the reactant lies above the free molecule at this structure, so barriers and rates from that state mean little there."], "doubts": ["The barrier to getting through the layer from the gas has no estimate here, and may be what limits this step."], "run_times": ["a search for a fragment's layers with the learned potential PET-MAD (104 atoms): 1,187 s on 16 vCPUs (AMD EPYC).", "anneals by molecular dynamics, and relaxations with a learned potential, and not DFT (80 atoms): 91 s on one shared H100.", "relaxations with a learned potential, and not DFT (80 atoms): 1 s on one shared H100.", "rev-vdW-DF2 relaxation of a slab in our DFT code, 5 runs (80 atoms): 41 to 50 s each on 16 vCPUs (AMD EPYC).", "rev-vdW-DF2 single point on a slab in our DFT code, with a search for lower electronic states, 3 runs (80 to 86 atoms): 20 to 837 s each on 16 vCPUs (AMD EPYC, Intel Xeon).", "a search for a fragment's poses with the learned potential PET-MAD (70 atoms): 148 s on 16 vCPUs (AMD EPYC).", "a search for a step's saddles with the learned potential PET-MAD, 2 runs (70 to 86 atoms): 1,165 to 1,368 s each on 16 vCPUs (AMD EPYC).", "a search for a fragment's poses among spectators with the learned potential PET-MAD (86 atoms): 322 s on 16 vCPUs (Intel Xeon).", "rev-vdW-DF2 search for a saddle and its ends in our DFT code, with the learned potential PET-MAD choosing the steps (86 atoms): 1,386 s on 16 vCPUs (Intel Xeon).", "r²SCAN+rVV10 single point on a slab in our DFT code, with a search for lower electronic states, 2 runs (80 to 86 atoms): 98 to 149 s each on 16 vCPUs (AMD EPYC).", "optB88-vdW single point on a slab in our DFT code, with a search for lower electronic states, 2 runs (80 to 86 atoms): 51 to 117 s each on 16 vCPUs (AMD EPYC, Intel Xeon).", "RPBE single point on a slab in our DFT code, with a search for lower electronic states, 2 runs (80 to 86 atoms): 30 to 38 s each on 16 vCPUs (AMD EPYC).", "rev-vdW-DF2 force constants of an adsorbate by finite differences in our DFT code (86 atoms): 470 s on 16 vCPUs (AMD EPYC)."]}